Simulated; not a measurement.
{"formula": "AgMg2InTe4", "space_group": "I-42m", "property": "large polarons", "method": {"name": "r²SCAN+rVV10, by Fröhlich's model and Feynman's solution of it, from the band masses, the Born charges and the vibrations at Γ, with the response to a field in r²SCAN", "program": "dft", "known_error": "In our tests on six simple semiconductors and halides, the electrons' coupling lay within 20% of the value that follows from measurements in five (listed by Devreese, arXiv:cond-mat/0004497) and was half of it in CuCl (whose measured phonon we took from memory), and holes, edges of d or f bands and compounds of Pb, Bi or Po weren't tested."}, "notes": ["Spin–orbit coupling is left out. Where the edge is made of the p, d or f levels of In or Te, it can change a mass severalfold, and the other values change with the mass.", "Masses are in electron masses, at the polar phonons' energy from each band edge, and α is the Fröhlich coupling. The model leaves out short-range forces, which can trap a carrier whatever its α.", "The remaining notes are on the crystal's structure and ground state.", "r²SCAN+rVV10 puts Cu's and Ag's filled d levels too high, so such a compound's gap is typically 0.6 to 1.1 eV too narrow, and can close.", "With spin–orbit coupling a gap in r²SCAN+rVV10 is usually too narrow, so it needn't be nearer the real one than the gap without."], "values": {"electron_frohlich_coupling": 0.351, "electron_polaron_binding_meV": 9.2, "electron_polaron_mass_m_e": 0.17, "hole_frohlich_coupling": 0.786, "hole_polaron_binding_meV": 21, "hole_polaron_mass_m_e": 0.98, "mean_longitudinal_polar_phonon_meV": 26}, "structure": {"cell": {"a": 6.483, "c": 12.724}, "sites": [["Ag", "2a", 0, 0, 0], ["Mg", "4d", 0, 0.5, 0.25], ["In", "2b", 0, 0, 0.5], ["Te", "8i", 0.2496, 0.2496, 0.1259]], "relaxed_in": "r²SCAN+rVV10", "starting_structure": "a calculated one from the Alexandria database"}, "ground_state": {"method": "r²SCAN+rVV10", "program": "dft", "energy_above_hull_meV_per_atom": 9, "magnetic_order": "none"}, "notes_on_the_results": {"notes": ["ε∞ is 6.68 and ε₀ is 8.90, and 1/ε∞ − 1/ε₀, as a mean over directions, is 0.0374. The longitudinal polar modes that screen most lie between 15 and 34 meV.", "Electrons, at Γ: the conductivity mass is 0.16, and α uses ⟨√m⟩² = 0.16. Summed over the polar modes, α is 0.35, and with a mean phonon of 26 meV the length √(ħ/2mω) is 30.1 Å. The polaron is bound by 9.2 meV, and its mass is 0.17.", "Holes, at Γ: the conductivity mass is 0.84, and α uses ⟨√m⟩² = 0.81, over 3 bands. Summed over the polar modes, α is 0.79, and with a mean phonon of 26 meV the length √(ħ/2mω) is 13.5 Å. The polaron is bound by 20.7 meV, and its mass is 0.98. By direction and band, the masses run from about 0.15 to 3.8 or more, so one mass stands for them only roughly."]}, "run_times": {"this_property": ["r²SCAN+rVV10 finite-difference Γ-point phonons with their ground state (8 atoms, 75 k-points): 2.7 min on 16 vCPUs (AMD EPYC).", "r²SCAN DFPT permittivity and Born charges with their ground state (8 atoms, 75 k-points, 144-point k-mesh for the field's response in a reduced basis): 4.6 min on 16 vCPUs (Intel Xeon).", "r²SCAN+rVV10 single point with band energies, 2 runs (8 atoms, 32 k-points): 13 s (bands at 5 k-points) and 28 s (bands at 49 k-points) on 4 vCPUs (AMD EPYC).", "Together these used 2.0 vCPU-hours."]}}